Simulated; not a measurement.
{"material": "monolayer PtS₂ on Cu₃Au(111)", "family": "contacts to monolayer semiconductors", "design": {"channel": "PtS2", "contact": "Cu3Au", "face": null}, "system": "monolayer PtS₂ on Cu₃Au(111)", "channel": "PtS₂", "contact": "Cu₃Au", "contact_structure": "L1₂", "contact_face": "(111)", "method": "One unstrained sheet on a slab of the contact, relaxed in r²SCAN+rVV10 by our DFT code, with 0.1 eV of Gaussian smearing, from a structure that the learned potential PET-MAD had chosen and relaxed. The free sheet's HSE06 band edges, with spin–orbit shifts from r²SCAN in VASP, are placed by the electrostatic potential at the sheet's innermost atoms. The values are the cells' weighted mean.", "check_against_measurements": {"summary": "Against published spectra of 18 monolayers on clean conductors (such as those of Bruix et al.), hole barriers were 0.20 eV off (root mean square, and 0.64 at worst), and the change from one channel to another 0.13 eV off, while three monolayer transistors' electron barriers (Xing et al. and Liu et al.) were 0.16 to 0.63 eV under the calculated ones. The change from one contact to another is much less sure: in those spectra it was 0.23 eV off, no better than predicting no change (0.20), and in devices, mostly of thicker flakes that were calculated as one sheet, it was 0.34 eV off against 0.42, a gain that rests on one laboratory's series, with only 5 of 14 large calculated changes measured at half their size or more. One more measured contact gave no result, as its relaxation didn't settle. A later comparison, with one spectrum each of MoSSe, WSSe, PtTe₂, phosphorene, arsenene and PbI₂ (such as that of Sakano et al.), was worse: their hole barriers were 0.38 eV off (0.73 for phosphorene), and a change of channel 0.41 eV, against 0.73 for predicting none. Beyond those, only the dichalcogenides of Mo and W, PtSe₂, InSe and GaSe were compared. The other properties, the metallic compounds and most of the other contacts weren't.", "properties": {"electron barrier": {"bar": "missed, with an error of 0.23 eV in a change of contact in spectra, against 0.20 for predicting no change, though it met the bar in devices and, over all the spectra, for a change of channel", "least_change_taken_as_resolved": "0.45 eV"}, "hole barrier": {"bar": "missed, with an error of 0.23 eV in a change of contact in spectra, against 0.20 for predicting no change, though it met the bar in devices and, over all the spectra, for a change of channel", "least_change_taken_as_resolved": "0.45 eV"}}, "failed": {"a barrier's change between two contacts, against spectra": "an error in a change of 0.23 eV, against a bar of 0.40 and 0.20 for predicting no change, though it beat that against devices"}}, "limits": "This is an ideal, clean and static contact to an undoped sheet, unlike a metal that is evaporated straight onto one. The free sheet's edges are moved rigidly, which leaves out the contact's screening of the gap and the mixing of their states. Barriers read from transistors can be far lower. Only pure Fe, Co and Ni have spin, and no charge density wave is looked for, though a contact's free top layer can relax into one. The sheet can shift one thin slab's work function by up to about 0.3 eV.", "caution": "Some of these results are doubtful; see the notes after them.", "definitions": "The electron barrier is the sheet's conduction edge less the Fermi level, and the hole barrier the Fermi level less its valence edge. The spacing is between the two facing planes of atoms. The work of separation parts the two without letting either relax.", "free_sheet": {"structure": "1T", "lattice_A": [3.523, 3.523], "ionisation_energy_eV": 6.964, "electron_affinity_eV": 4.313}, "values": {"electron_barrier_eV": 0.968, "hole_barrier_eV": 1.682, "work_function_of_slab_underside_eV": 4.971, "vacuum_level_change_on_adding_sheet_eV": 0.152, "rigid_work_of_separation_J_per_m2": 1.129, "spacing_between_outer_planes_A": 2.237}, "cells": [{"contact_thickness": "5 planes", "contact_strains": [0.0054, 0.0054], "area_A2": 96.75, "weight": 0.5, "values": {"electron_barrier_eV": 0.956, "hole_barrier_eV": 1.694, "work_function_of_slab_underside_eV": 4.962, "vacuum_level_change_on_adding_sheet_eV": 0.148, "rigid_work_of_separation_J_per_m2": 1.136, "spacing_between_outer_planes_A": 2.239}, "largest_force_eV_per_A": 0.013, "structure_from_learned_potential": {"cell_A": [[10.57, 0.0, 0.0], [-5.285, 9.154, 0.0], [0.0, 0.0, 27.537]], "symbols": ["Pt", "S", "S", "Pt", "S", "S", "Pt", "S", "S", "Pt", "S", "S", "Pt", "S", "S", "Pt", "S", "S", "Pt", "S", "S", "Pt", "S", "S", "Pt", "S", "S", "Au", "Au", "Au", "Au", "Cu", "Cu", "Cu", "Cu", "Cu", "Cu", "Cu", "Cu", "Cu", "Cu", "Cu", "Cu", "Au", "Au", "Au", "Au", "Cu", "Cu", "Cu", "Cu", "Cu", "Cu", "Cu", "Cu", "Cu", "Cu", "Cu", "Cu", "Au", "Au", "Au", "Au", "Cu", "Cu", "Cu", "Cu", "Cu", "Cu", "Cu", "Cu", "Cu", "Cu", "Cu", "Cu", "Au", "Au", "Au", "Au", "Cu", "Cu", "Cu", "Cu", "Cu", "Cu", "Cu", "Cu", "Cu", "Cu", "Cu", "Cu", "Au", "Au", "Au", "Au", "Cu", "Cu", "Cu", "Cu", "Cu", "Cu", "Cu", "Cu", "Cu", "Cu", "Cu", "Cu"], "positions_A": [[7.036, 5.078, 19.113], [6.987, 7.078, 20.405], [8.841, 6.174, 17.931], [5.281, 8.115, 19.111], [5.28, 10.161, 20.388], [7.13, 9.136, 17.929], [3.513, 11.173, 19.153], [3.522, 13.211, 20.39], [5.279, 12.195, 17.783], [10.567, 5.082, 19.151], [10.566, 7.045, 20.535], [12.29, 6.172, 17.929], [8.802, 8.125, 19.289], [8.749, 10.193, 20.537], [10.566, 9.145, 18.125], [7.05, 11.171, 19.152], [7.04, 13.21, 20.388], [8.854, 12.123, 17.93], [14.098, 5.077, 19.113], [14.144, 7.078, 20.404], [15.848, 6.091, 17.746], [12.331, 8.124, 19.287], [12.382, 10.192, 20.536], [14.0, 9.138, 17.929], [10.566, 11.18, 19.29], [10.566, 13.277, 20.406], [12.276, 12.124, 17.93], [5.284, -0.003, 15.66], [2.632, 4.568, 15.592], [0.0, 0.011, 15.592], [-2.632, 4.568, 15.592], [2.675, 9.195, 15.693], [5.284, 4.639, 15.62], [-2.676, 9.189, 15.695], [-0.001, 4.585, 15.647], [1.301, 6.813, 15.693], [3.911, 2.293, 15.694], [-4.024, 6.828, 15.614], [-1.324, 2.286, 15.658], [4.017, 6.832, 15.618], [6.656, 2.294, 15.693], [-1.305, 6.814, 15.696], [1.33, 2.282, 15.648], [2.642, 7.628, 13.52], [5.285, 3.051, 13.52], [-2.642, 7.628, 13.52], [0.0, 3.051, 13.52], [5.285, 7.628, 13.512], [7.927, 3.051, 13.512], [0.0, 7.628, 13.512], [2.642, 3.051, 13.512], [3.964, 5.34, 13.512], [6.606, 0.763, 13.512], [-1.321, 5.34, 13.512], [1.321, 0.763, 13.512], [6.606, 5.34, 13.512], [9.249, 0.763, 13.512], [1.321, 5.34, 13.512], [3.964, 0.763, 13.512], [5.285, 6.102, 11.359], [7.927, 1.526, 11.359], [0.0, 6.102, 11.359], [2.642, 1.526, 11.359], [-2.642, 6.102, 11.365], [0.0, 1.526, 11.365], [2.642, 6.102, 11.365], [5.285, 1.526, 11.365], [6.606, 3.814, 11.365], [3.964, 8.391, 11.365], [1.321, 3.814, 11.365], [-1.321, 8.391, 11.365], [-1.321, 3.814, 11.365], [-3.964, 8.391, 11.365], [3.964, 3.814, 11.365], [1.321, 8.391, 11.365], [-2.642, 4.577, 9.24], [0.0, 0.0, 9.24], [2.642, 4.577, 9.24], [5.285, 0.0, 9.24], [0.0, 4.577, 9.195], [-2.642, 9.154, 9.195], [5.285, 4.577, 9.195], [2.642, 9.154, 9.195], [-1.321, 2.288, 9.195], [-3.964, 6.865, 9.195], [3.964, 2.288, 9.195], [1.321, 6.865, 9.195], [1.321, 2.288, 9.195], [-1.321, 6.865, 9.195], [6.606, 2.288, 9.195], [3.964, 6.865, 9.195], [0.0, 3.051, 7.0], [-2.642, 7.628, 7.0], [5.285, 3.051, 7.0], [2.642, 7.628, 7.0], [2.642, 3.051, 7.098], [0.0, 7.628, 7.098], [7.927, 3.051, 7.098], [5.285, 7.628, 7.098], [1.321, 0.763, 7.098], [-1.321, 5.34, 7.098], [6.606, 0.763, 7.098], [3.964, 5.34, 7.098], [3.964, 0.763, 7.098], [1.321, 5.34, 7.098], [9.249, 0.763, 7.098], [6.606, 5.34, 7.098]]}, "structure_after_dft": {"cell_A": [[10.57, 0.0, 0.0], [-5.285, 9.154, 0.0], [0.0, 0.0, 27.537]], "symbols": ["Pt", "S", "S", "Pt", "S", "S", "Pt", "S", "S", "Pt", "S", "S", "Pt", "S", "S", "Pt", "S", "S", "Pt", "S", "S", "Pt", "S", "S", "Pt", "S", "S", "Au", "Au", "Au", "Au", "Cu", "Cu", "Cu", "Cu", "Cu", "Cu", "Cu", "Cu", "Cu", "Cu", "Cu", "Cu", "Au", "Au", "Au", "Au", "Cu", "Cu", "Cu", "Cu", "Cu", "Cu", "Cu", "Cu", "Cu", "Cu", "Cu", "Cu", "Au", "Au", "Au", "Au", "Cu", "Cu", "Cu", "Cu", "Cu", "Cu", "Cu", "Cu", "Cu", "Cu", "Cu", "Cu", "Au", "Au", "Au", "Au", "Cu", "Cu", "Cu", "Cu", "Cu", "Cu", "Cu", "Cu", "Cu", "Cu", "Cu", "Cu", "Au", "Au", "Au", "Au", "Cu", "Cu", "Cu", "Cu", "Cu", "Cu", "Cu", "Cu", "Cu", "Cu", "Cu", "Cu"], "positions_A": [[7.038, 5.088, 19.088], [6.985, 7.081, 20.373], [8.844, 6.183, 17.885], [5.286, 8.123, 19.087], [5.286, 10.182, 20.344], [7.138, 9.14, 17.885], [3.52, 11.182, 19.109], [3.537, 13.212, 20.344], [5.286, 12.202, 17.713], [10.571, 5.088, 19.109], [10.571, 7.04, 20.507], [12.297, 6.183, 17.885], [8.805, 8.132, 19.275], [8.743, 10.207, 20.507], [10.571, 9.151, 18.114], [7.052, 11.182, 19.109], [7.035, 13.212, 20.344], [8.864, 12.13, 17.885], [14.103, 5.088, 19.087], [14.156, 7.081, 20.372], [15.856, 6.1, 17.684], [12.337, 8.132, 19.275], [12.399, 10.206, 20.507], [14.004, 9.14, 17.885], [10.571, 11.19, 19.276], [10.571, 13.291, 20.373], [12.278, 12.13, 17.885], [5.285, -0.0, 15.65], [2.628, 4.568, 15.582], [0.0, 0.016, 15.582], [-2.628, 4.568, 15.582], [2.666, 9.196, 15.667], [5.285, 4.637, 15.595], [-2.666, 9.195, 15.667], [0.0, 4.577, 15.631], [1.297, 6.824, 15.667], [3.916, 2.288, 15.667], [-4.016, 6.835, 15.595], [-1.32, 2.289, 15.633], [4.016, 6.835, 15.595], [6.655, 2.287, 15.667], [-1.297, 6.824, 15.667], [1.322, 2.288, 15.631], [2.642, 7.628, 13.514], [5.285, 3.051, 13.514], [-2.642, 7.628, 13.514], [0.0, 3.051, 13.514], [5.285, 7.628, 13.497], [7.927, 3.051, 13.497], [0.0, 7.628, 13.497], [2.642, 3.051, 13.497], [3.964, 5.34, 13.497], [6.606, 0.763, 13.497], [-1.321, 5.34, 13.497], [1.321, 0.763, 13.497], [6.606, 5.34, 13.497], [9.249, 0.763, 13.497], [1.321, 5.34, 13.497], [3.964, 0.763, 13.497], [5.285, 6.102, 11.363], [7.927, 1.526, 11.363], [0.0, 6.102, 11.363], [2.642, 1.526, 11.363], [-2.642, 6.102, 11.377], [0.0, 1.526, 11.377], [2.642, 6.102, 11.377], [5.285, 1.526, 11.377], [6.606, 3.814, 11.377], [3.964, 8.391, 11.377], [1.321, 3.814, 11.377], [-1.321, 8.391, 11.377], [-1.321, 3.814, 11.377], [-3.964, 8.391, 11.377], [3.964, 3.814, 11.377], [1.321, 8.391, 11.377], [-2.642, 4.577, 9.268], [0.0, 0.0, 9.268], [2.642, 4.577, 9.268], [5.285, 0.0, 9.268], [0.0, 4.577, 9.229], [-2.642, 9.154, 9.229], [5.285, 4.577, 9.229], [2.642, 9.154, 9.229], [-1.321, 2.288, 9.229], [-3.964, 6.865, 9.229], [3.964, 2.288, 9.229], [1.321, 6.865, 9.229], [1.321, 2.288, 9.229], [-1.321, 6.865, 9.229], [6.606, 2.288, 9.229], [3.964, 6.865, 9.229], [0.0, 3.051, 7.055], [-2.642, 7.628, 7.055], [5.285, 3.051, 7.055], [2.642, 7.628, 7.055], [2.642, 3.051, 7.14], [0.0, 7.628, 7.14], [7.927, 3.051, 7.14], [5.285, 7.628, 7.14], [1.321, 0.763, 7.14], [-1.321, 5.34, 7.14], [6.606, 0.763, 7.14], [3.964, 5.34, 7.14], [3.964, 0.763, 7.14], [1.321, 5.34, 7.14], [9.249, 0.763, 7.14], [6.606, 5.34, 7.14]]}}, {"contact_thickness": "6 planes", "contact_strains": [0.0054, 0.0054], "area_A2": 96.75, "weight": 0.5, "values": {"electron_barrier_eV": 0.98, "hole_barrier_eV": 1.67, "work_function_of_slab_underside_eV": 4.98, "vacuum_level_change_on_adding_sheet_eV": 0.156, "rigid_work_of_separation_J_per_m2": 1.123, "spacing_between_outer_planes_A": 2.234}, "largest_force_eV_per_A": 0.033, "structure_from_learned_potential": {"cell_A": [[10.57, 0.0, 0.0], [-5.285, 9.154, 0.0], [0.0, 0.0, 29.698]], "symbols": ["Pt", "S", "S", "Pt", "S", "S", "Pt", "S", "S", "Pt", "S", "S", "Pt", "S", "S", "Pt", "S", "S", "Pt", "S", "S", "Pt", "S", "S", "Pt", "S", "S", "Au", "Au", "Au", "Au", "Cu", "Cu", "Cu", "Cu", "Cu", "Cu", "Cu", "Cu", "Cu", "Cu", "Cu", "Cu", "Au", "Au", "Au", "Au", "Cu", "Cu", "Cu", "Cu", "Cu", "Cu", "Cu", "Cu", "Cu", "Cu", "Cu", "Cu", "Au", "Au", "Au", "Au", "Cu", "Cu", "Cu", "Cu", "Cu", "Cu", "Cu", "Cu", "Cu", "Cu", "Cu", "Cu", "Au", "Au", "Au", "Au", "Cu", "Cu", "Cu", "Cu", "Cu", "Cu", "Cu", "Cu", "Cu", "Cu", "Cu", "Cu", "Au", "Au", "Au", "Au", "Cu", "Cu", "Cu", "Cu", "Cu", "Cu", "Cu", "Cu", "Cu", "Cu", "Cu", "Cu", "Au", "Au", "Au", "Au", "Cu", "Cu", "Cu", "Cu", "Cu", "Cu", "Cu", "Cu", "Cu", "Cu", "Cu", "Cu"], "positions_A": [[7.929, 0.506, 21.312], [7.927, 2.47, 22.696], [9.652, 1.597, 20.091], [6.165, 3.549, 21.449], [6.112, 5.617, 22.698], [7.928, 4.57, 20.286], [4.412, 6.596, 21.313], [4.403, 8.636, 22.55], [6.215, 7.548, 20.091], [11.46, 0.502, 21.275], [11.506, 2.502, 22.566], [13.209, 1.517, 19.908], [9.693, 3.549, 21.449], [9.744, 5.618, 22.697], [11.362, 4.562, 20.09], [7.928, 6.605, 21.451], [7.929, 8.701, 22.567], [9.637, 7.548, 20.09], [14.967, 0.503, 21.273], [14.919, 2.503, 22.566], [16.773, 1.598, 20.091], [13.213, 3.54, 21.272], [13.212, 5.587, 22.55], [15.062, 4.562, 20.09], [11.445, 6.598, 21.313], [11.453, 8.636, 22.55], [13.212, 7.619, 19.944], [5.296, -0.008, 17.756], [2.643, 4.588, 17.757], [-0.01, -0.008, 17.756], [-2.643, 4.575, 17.823], [2.642, 9.163, 17.806], [5.251, 4.615, 17.854], [-2.642, 9.214, 17.78], [0.032, 4.614, 17.853], [1.314, 6.86, 17.811], [3.907, 2.253, 17.775], [-4.019, 6.87, 17.853], [-1.342, 2.237, 17.854], [3.964, 6.864, 17.815], [6.622, 2.238, 17.855], [-1.272, 6.872, 17.854], [1.378, 2.254, 17.778], [2.642, 7.628, 15.677], [5.285, 3.051, 15.677], [-2.642, 7.628, 15.677], [0.0, 3.051, 15.677], [5.285, 7.628, 15.675], [7.927, 3.051, 15.675], [0.0, 7.628, 15.675], [2.642, 3.051, 15.675], [3.964, 5.34, 15.675], [6.606, 0.763, 15.675], [-1.321, 5.34, 15.675], [1.321, 0.763, 15.675], [6.606, 5.34, 15.675], [9.249, 0.763, 15.675], [1.321, 5.34, 15.675], [3.964, 0.763, 15.675], [5.285, 6.102, 13.522], [7.927, 1.526, 13.522], [0.0, 6.102, 13.522], [2.642, 1.526, 13.522], [-2.642, 6.102, 13.52], [0.0, 1.526, 13.52], [2.642, 6.102, 13.52], [5.285, 1.526, 13.52], [6.606, 3.814, 13.52], [3.964, 8.391, 13.52], [1.321, 3.814, 13.52], [-1.321, 8.391, 13.52], [-1.321, 3.814, 13.52], [-3.964, 8.391, 13.52], [3.964, 3.814, 13.52], [1.321, 8.391, 13.52], [-2.642, 4.577, 11.36], [0.0, 0.0, 11.36], [2.642, 4.577, 11.36], [5.285, 0.0, 11.36], [0.0, 4.577, 11.364], [-2.642, 9.154, 11.364], [5.285, 4.577, 11.364], [2.642, 9.154, 11.364], [-1.321, 2.288, 11.364], [-3.964, 6.865, 11.364], [3.964, 2.288, 11.364], [1.321, 6.865, 11.364], [1.321, 2.288, 11.364], [-1.321, 6.865, 11.364], [6.606, 2.288, 11.364], [3.964, 6.865, 11.364], [0.0, 3.051, 9.24], [-2.642, 7.628, 9.24], [5.285, 3.051, 9.24], [2.642, 7.628, 9.24], [2.642, 3.051, 9.195], [0.0, 7.628, 9.195], [7.927, 3.051, 9.195], [5.285, 7.628, 9.195], [1.321, 0.763, 9.195], [-1.321, 5.34, 9.195], [6.606, 0.763, 9.195], [3.964, 5.34, 9.195], [3.964, 0.763, 9.195], [1.321, 5.34, 9.195], [9.249, 0.763, 9.195], [6.606, 5.34, 9.195], [2.642, 1.526, 7.0], [0.0, 6.102, 7.0], [7.927, 1.526, 7.0], [5.285, 6.102, 7.0], [5.285, 1.526, 7.099], [2.642, 6.102, 7.099], [0.0, 1.526, 7.099], [-2.642, 6.102, 7.099], [-1.321, 8.391, 7.099], [1.321, 3.814, 7.099], [3.964, 8.391, 7.099], [6.606, 3.814, 7.099], [1.321, 8.391, 7.099], [3.964, 3.814, 7.099], [-3.964, 8.391, 7.099], [-1.321, 3.814, 7.099]]}, "structure_after_dft": {"cell_A": [[10.57, 0.0, 0.0], [-5.285, 9.154, 0.0], [0.0, 0.0, 29.698]], "symbols": ["Pt", "S", "S", "Pt", "S", "S", "Pt", "S", "S", "Pt", "S", "S", "Pt", "S", "S", "Pt", "S", "S", "Pt", "S", "S", "Pt", "S", "S", "Pt", "S", "S", "Au", "Au", "Au", "Au", "Cu", "Cu", "Cu", "Cu", "Cu", "Cu", "Cu", "Cu", "Cu", "Cu", "Cu", "Cu", "Au", "Au", "Au", "Au", "Cu", "Cu", "Cu", "Cu", "Cu", "Cu", "Cu", "Cu", "Cu", "Cu", "Cu", "Cu", "Au", "Au", "Au", "Au", "Cu", "Cu", "Cu", "Cu", "Cu", "Cu", "Cu", "Cu", "Cu", "Cu", "Cu", "Cu", "Au", "Au", "Au", "Au", "Cu", "Cu", "Cu", "Cu", "Cu", "Cu", "Cu", "Cu", "Cu", "Cu", "Cu", "Cu", "Au", "Au", "Au", "Au", "Cu", "Cu", "Cu", "Cu", "Cu", "Cu", "Cu", "Cu", "Cu", "Cu", "Cu", "Cu", "Au", "Au", "Au", "Au", "Cu", "Cu", "Cu", "Cu", "Cu", "Cu", "Cu", "Cu", "Cu", "Cu", "Cu", "Cu"], "positions_A": [[7.932, 0.513, 21.251], [7.932, 2.466, 22.655], [9.658, 1.608, 20.032], [6.167, 3.557, 21.423], [6.105, 5.63, 22.655], [7.931, 4.576, 20.264], [4.413, 6.607, 21.252], [4.392, 8.635, 22.487], [6.225, 7.555, 20.032], [11.461, 0.511, 21.233], [11.518, 2.505, 22.516], [13.217, 1.525, 19.82], [9.696, 3.557, 21.422], [9.758, 5.63, 22.655], [11.365, 4.564, 20.032], [7.932, 6.614, 21.423], [7.931, 8.718, 22.517], [9.638, 7.555, 20.032], [14.972, 0.511, 21.234], [14.914, 2.505, 22.517], [16.775, 1.608, 20.032], [13.216, 3.552, 21.234], [13.216, 5.612, 22.488], [15.068, 4.564, 20.033], [11.45, 6.607, 21.251], [11.472, 8.634, 22.487], [13.216, 7.627, 19.849], [5.299, -0.008, 17.732], [2.643, 4.593, 17.732], [-0.013, -0.008, 17.732], [-2.642, 4.577, 17.794], [2.643, 9.153, 17.786], [5.263, 4.619, 17.814], [-2.642, 9.212, 17.747], [0.024, 4.619, 17.814], [1.324, 6.866, 17.787], [3.914, 2.26, 17.747], [-4.011, 6.864, 17.814], [-1.345, 2.248, 17.814], [3.962, 6.867, 17.788], [6.632, 2.248, 17.814], [-1.273, 6.864, 17.814], [1.372, 2.26, 17.747], [2.642, 7.628, 15.662], [5.285, 3.051, 15.662], [-2.642, 7.628, 15.662], [0.0, 3.051, 15.662], [5.285, 7.628, 15.648], [7.927, 3.051, 15.648], [0.0, 7.628, 15.648], [2.642, 3.051, 15.648], [3.964, 5.34, 15.648], [6.606, 0.763, 15.648], [-1.321, 5.34, 15.648], [1.321, 0.763, 15.648], [6.606, 5.34, 15.648], [9.249, 0.763, 15.648], [1.321, 5.34, 15.648], [3.964, 0.763, 15.648], [5.285, 6.102, 13.52], [7.927, 1.526, 13.52], [0.0, 6.102, 13.52], [2.642, 1.526, 13.52], [-2.642, 6.102, 13.523], [0.0, 1.526, 13.523], [2.642, 6.102, 13.523], [5.285, 1.526, 13.523], [6.606, 3.814, 13.523], [3.964, 8.391, 13.523], [1.321, 3.814, 13.523], [-1.321, 8.391, 13.523], [-1.321, 3.814, 13.523], [-3.964, 8.391, 13.523], [3.964, 3.814, 13.523], [1.321, 8.391, 13.523], [-2.642, 4.577, 11.385], [0.0, 0.0, 11.385], [2.642, 4.577, 11.385], [5.285, 0.0, 11.385], [0.0, 4.577, 11.392], [-2.642, 9.154, 11.392], [5.285, 4.577, 11.392], [2.642, 9.154, 11.392], [-1.321, 2.288, 11.392], [-3.964, 6.865, 11.392], [3.964, 2.288, 11.392], [1.321, 6.865, 11.392], [1.321, 2.288, 11.392], [-1.321, 6.865, 11.392], [6.606, 2.288, 11.392], [3.964, 6.865, 11.392], [0.0, 3.051, 9.285], [-2.642, 7.628, 9.285], [5.285, 3.051, 9.285], [2.642, 7.628, 9.285], [2.642, 3.051, 9.245], [0.0, 7.628, 9.245], [7.927, 3.051, 9.245], [5.285, 7.628, 9.245], [1.321, 0.763, 9.245], [-1.321, 5.34, 9.245], [6.606, 0.763, 9.245], [3.964, 5.34, 9.245], [3.964, 0.763, 9.245], [1.321, 5.34, 9.245], [9.249, 0.763, 9.245], [6.606, 5.34, 9.245], [2.642, 1.526, 7.067], [0.0, 6.102, 7.067], [7.927, 1.526, 7.067], [5.285, 6.102, 7.067], [5.285, 1.526, 7.158], [2.642, 6.102, 7.158], [0.0, 1.526, 7.158], [-2.642, 6.102, 7.158], [-1.321, 8.391, 7.158], [1.321, 3.814, 7.158], [3.964, 8.391, 7.158], [6.606, 3.814, 7.158], [1.321, 8.391, 7.158], [3.964, 3.814, 7.158], [-3.964, 8.391, 7.158], [-1.321, 3.814, 7.158]]}}], "notes_on_the_results": {"notes": ["the sheet is chemically bound, by over 1 J/m², so mixed states may lie in its gap, and the barriers only say where the free sheet's edges would lie"]}, "run_times": ["starting structure from the learned potential PET-MAD, 2 runs (107 to 123 atoms): 58 to 78 s each on 16 vCPUs (AMD EPYC, Intel Xeon).", "r²SCAN+rVV10 relaxation in our DFT code, 2 runs (107 to 123 atoms): 384 to 686 s each on 60 vCPUs (AMD EPYC, Intel Xeon).", "r²SCAN+rVV10 single point in our DFT code, 2 runs (107 to 123 atoms): 311 to 356 s each on 60 vCPUs (Intel Xeon).", "r²SCAN+rVV10 single points on the whole and its two parts in our DFT code, 2 runs (107 to 123 atoms): 393 to 470 s each on 60 vCPUs (Intel Xeon)."]}